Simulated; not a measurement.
{"formula": "SrLa2Cr2O7", "space_group": "I4/mmm", "property": "refractive index and optical absorption", "method": {"name": "r²SCAN+U by independent particles, moved to HSE06's gap, without excitons, local fields, phonons or spin–orbit coupling", "program": "dft", "known_error": "We have no test on magnets, and in our tests on 54 other crystals with direct gaps over 1.2 eV, it missed the refractive index measured below the gap by 3% on average."}, "notes": ["In a magnet one shift for all transitions is crude, and those within an ion's own shell, which colour many such crystals, are missing. r²SCAN+U misplaces the f levels of La, so the transitions from or to them are unreliable.", "The onsets share the error of HSE06's gap. In our tests on 44 magnetic insulators of 3d metals, HSE06 missed the measured gap, mostly an edge of absorption, by 0.7 eV on average, and was usually too wide.", "The remaining notes are on the crystal's structure and ground state.", "In our tests on oxides, the gap in r²SCAN with a U missed measured ones by 0.5 eV on average, and was about as often too wide as too narrow.", "r²SCAN+U can choose the wrong magnetic order, or give one to a crystal that really has none."], "values": {"refractive_index_at_long_wavelengths": 2.12, "electronic_permittivity": 4.49, "refractive_index_at_589_nm": 2.17, "refractive_index_at_589_nm_by_polarisation": {"across c": 2.15, "along c": 2.2}, "birefringence_at_long_wavelengths": 0.043, "birefringence_at_589_nm": 0.047, "abbe_number": 31, "onset_of_direct_absorption_at_1_per_μm_eV": 4.19, "onset_above_band_gap_eV": 0.75, "onset_of_direct_absorption_at_10_per_μm_eV": 4.86, "direct_absorption_at_589_nm_per_μm": 0, "efficiency_of_an_ideal_solar_cell_0.5_μm_thick_by_direct_absorption_percent": 0.1}, "structure": {"cell": {"a": 3.894, "c": 20.166}, "sites": [["Sr", "2a", 0, 0, 0], ["La", "4e", 0, 0, 0.1798], ["Cr", "4e", 0, 0, 0.4041], ["O", "2b", 0, 0, 0.5], ["O", "4e", 0, 0, 0.2984], ["O", "8g", 0, 0.5, 0.1019]], "relaxed_in": "r²SCAN+U (U = 1 eV on Cr)", "starting_structure": "a guess, made by putting other elements into a known structure and scaling its cell"}, "ground_state": {"method": "r²SCAN+U", "program": "dft", "energy_above_hull_meV_per_atom": 18, "magnetic_order": "antiferromagnetic"}, "notes_on_the_results": {"notes": ["Every transition is moved up by 1.26 eV, which makes the least direct gap 3.45 eV, as in HSE06. The band gap in HSE06 is 3.43 eV, and without phonons nothing is absorbed between the two.", "The transition across r²SCAN+U's least direct gap is forbidden or nearly so: its Kane energy 2|p|²/m is under 0.01 eV. The first transition at that point whose mean Kane energy is 1 eV or more lies 2.41 eV higher.", "Direct absorption that is under 1 per μm, but can still matter in a thick piece, begins at the least direct gap of 3.45 eV.", "Some polarisation reaches 1 per μm at 4.18 eV, and at 4.27 eV all of them do, a spread of 0.10 eV. By axis, it is first reached at 4.18 eV across c and 4.27 eV along c.", "Up to 10 eV, the mean ε₂, smoothed by 0.1 eV, has peaks of 6.3 at 7.4 eV and 6.5 at 8.8 eV."]}, "run_times": {"this_property": ["HSE06 single point with band energies (24 atoms, 36 k-points, bands at 3 k-points, spin-polarised): 72 s on 16 vCPUs (AMD EPYC).", "r²SCAN+U single point with independent-particle optics (24 atoms, 189 k-points, 248 bands, k·p interpolation between the k-points, spin-polarised): 2.3 min on 16 vCPUs (AMD EPYC).", "r²SCAN+U single point with independent-particle optics (24 atoms, 189 k-points, 1 k-point for the optics, 112 empty bands, spin-polarised): 71 s on 16 vCPUs (AMD EPYC).", "Together these used 75 vCPU-minutes."]}}